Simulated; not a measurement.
{"formula": "Sc2Rh5CuSi2", "space_group": "P4/mbm", "property": "orbital make-up of the electronic states", "method": {"name": "r²SCAN, with Löwdin's projections of the states", "program": "our DFT code", "known_error": "In our tests on 61 crystals, our DFT code and VASP agreed within 0.05 eV on a centre and 1 point on a share nine times in ten, but another choice of orbitals often changes a share by 10 to 60% of itself, and typically moves a centre by 0.1 eV, or by 0.3 for an early metal's d and 0.7 for a metal's p."}, "notes": ["Our DFT code projects the states on free atoms' orbitals, made orthogonal by Löwdin's method, and our own script averages over energy, so counts and shares are approximate.", "A shell's centre is the mean energy of the middle 80% of its filled states, over all its element's atoms, and its marks are the means around their 10% and 90% points. Its count includes its share of the bonds, so a formally empty shell has one too.", "Energies are from the Fermi level, and states are counted down to −12 eV, or −17 for Sc 3d and Si 3p. A shell may have gaps between its marks, so its centre is a mean and needn't be a level. Weight in a distant band can pull a mark far out, and the centre too.", "Densities of states are of both spins, and are converged to about 5%, except beside narrow peaks and in dips. Those at the Fermi level are averaged over about 0.1 eV, so beside a steep edge they take in its tail.", "The rest of the states lies in shells that aren't named, such as most elements' outer s, or in no orbital, as between the atoms. Most metals' empty p shells aren't projected on, so their neighbours' counts and shares take in part of that weight.", "The d shell of Sc is wide enough to take in part of the neighbours' states, so its weight in the filled states and at the Fermi level can be too high."], "values": {"filled_shells": {"Sc 3d": {"electrons_per_atom": 1.7, "centre_eV": -2.72, "lower_mark_eV": -5.8, "upper_mark_eV": -0.6}, "Rh 4d": {"electrons_per_atom": 8.4, "centre_eV": -2.88, "lower_mark_eV": -5.1, "upper_mark_eV": -1.0}, "Cu 3d": {"electrons_per_atom": 9.7, "centre_eV": -2.31, "lower_mark_eV": -3.7, "upper_mark_eV": -1.1}, "Si 3p": {"electrons_per_atom": 2.8, "centre_eV": -4.52, "lower_mark_eV": -6.3, "upper_mark_eV": -1.3}}, "states_at_the_fermi_level_per_eV_per_atom": 0.36, "mean_states_per_eV_per_atom_in_ranges_from_the_fermi_level": {"−1.5 to 0 eV": 0.77, "−0.3 to 0 eV": 0.4, "0 to 0.3 eV": 0.27, "0 to 1.5 eV": 0.57}, "shares_at_the_fermi_level_percent": {"Rh 4d": 45, "Sc 3d": 20, "Si 3p": 11, "Cu 3d": 3, "the rest": 21}, "states_at_the_fermi_level_per_eV_per_atom_of_its_element": {"Sc 3d": 0.35, "Rh 4d": 0.33, "Cu 3d": 0.12, "Si 3p": 0.19}}, "structure": {"cell": {"a": 9.386, "c": 3.339}, "sites": [["Sc", "4g", 0.1714, 0.6714, 0], ["Rh", "2c", 0, 0.5, 0.5], ["Rh", "8j", 0.0693, 0.2056, 0.5], ["Cu", "2a", 0, 0, 0], ["Si", "4g", 0.3705, 0.8705, 0]], "relaxed_in": "r²SCAN", "starting_structure": "a calculated one from the Alexandria database"}, "ground_state": {"method": "r²SCAN", "program": "our DFT code", "energy_above_hull_meV_per_atom": 48, "magnetic_order": "none"}, "notes_on_the_results": {"notes": ["Within 1.5 eV of the Fermi level the density of states, per eV and atom and averaged over about 0.1 eV, is highest (1.52) at the lower end of that range. Within 1.5 eV of the Fermi level it is lowest (0.22) at +0.30 eV."]}, "run_times": {"this_property": ["Our DFT code, r²SCAN single point with density of states (20 atoms, 176 k-points, 980-point k-mesh for the density of states): 74 s on 16 vCPUs (Intel Xeon)."]}}